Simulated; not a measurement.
{"formula": "CaCr2Al10", "space_group": "P4/nmm", "property": "magnetic ground state among collinear orders", "method": {"name": "r²SCAN", "program": "dft", "known_error": "On metals of V to Ni other than oxides and halides in our tests, it told rightly whether a magnet has a net moment or is an antiferromagnet in 82 of 96, made strong magnets' net moments 14% too large on average, and gave moments to 13 of 22 that have no magnetic order. Its competing phases and elements may have used one too. Put on one zero, their energies agreed within 0.13 meV per atom in nine of ten, but about one magnetic run in fifty ended in another state."}, "notes": ["The moments are spins alone, and a site's is that within a sphere whose radius is about 0.4 of its atom's shortest bond.", "A label such as Al3 counts that element's sites, in the structure's order.", "r²SCAN puts the magnetic metals Cr, Fe and Co too low in energy beside many of their compounds, so one that has been made can seem unstable, most of all where that element is among its competing phases.", "r²SCAN can give a metal moments that are too large, or that the real one lacks, and can choose the wrong order."], "caution": "Some of these results are doubtful; see the notes after them.", "structure": {"origin_choice": 2, "cell": {"a": 12.91, "c": 5.185}, "sites": [["Ca", "2a", 0.75, 0.25, 0], ["Ca", "2c", 0.25, 0.25, 0.4873], ["Cr", "8i", 0.25, 0.5091, 0.7501], ["Al", "8g", 0.0753, 0.9247, 0], ["Al", "8h", 0.136, 0.864, 0.5], ["Al", "8i", 0.25, 0.0085, 0.2523], ["Al", "8j", 0.0758, 0.0758, 0.5183], ["Al", "8j", 0.1397, 0.1397, 0.9748]], "relaxed_in": "r²SCAN", "starting_structure": "a calculated one from the Materials Project"}, "values": {"magnetic_order": "antiferromagnetic", "kind_of_order_is_decided_in_this_method": true, "net_moment_μB_per_formula_unit": 0.0, "site_moments_μB": {"Cr": [2.4, -2.4], "Al3": [0.04, -0.04]}, "list_of_orders": [{"order": "the ground state's order (spins opposed in all of the Cr–Cr pairs at 4.63 Å, all at 5.16 Å, none at 6.93 Å and 2/3 at 6.97 Å)", "energy_meV_per_magnetic_atom": -22}, {"order": "spins opposed in 3/4 of the Cr–Cr pairs at 4.63 Å, 3/4 at 5.16 Å, 1/4 at 6.93 Å and 7/12 at 6.97 Å", "energy_meV_per_magnetic_atom": -9.2}, {"order": "spins opposed in half of the Cr–Cr pairs at 4.63 Å, half at 5.16 Å, half at 6.93 Å and half at 6.97 Å", "energy_meV_per_magnetic_atom": -4.0}, {"order": "spins opposed in half of the Cr–Cr pairs at 4.63 Å, all at 5.16 Å, half at 6.93 Å and half at 6.97 Å", "energy_meV_per_magnetic_atom": -2.4}, {"order": "parallel spins", "energy_meV_per_magnetic_atom": 0}]}, "ground_state": {"method": "r²SCAN", "program": "dft", "energy_above_hull_meV_per_atom": 16}, "notes_on_the_results": {"notes": ["By their coarse meshes of k-points, the list's energies can be several meV off.", "Spins are opposed in all of the Cr–Cr pairs at 4.73 Å and in all at 5.11 Å. The spins form alternating (100) layers, 3.2 Å apart.", "This is the lowest state found from 36 collinear starts. The list's distances and energies, per Cr, are from rougher runs with fewer k-points, on the structure relaxed from parallel spins. With the two compared states relaxed and with the full k-points, this state lies 52 meV per Cr below parallel spins. The list leaves out further states, from −2.0 up.", "This order ends lower than in the list, after a relaxation that shifts atoms by up to 0.06 Å."]}}